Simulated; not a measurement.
{"fragment": "CH2C(O)CC(C)O", "formula": "C5H2O2", "face": "Mo(321)", "about": "Part of a network of reactions for the thermal atomic layer deposition of Mo on itself. The slab was cut from the crystal at rev-vdW-DF2's lattice (a = 3.149 Å), and is 8.2 Å thick, with its lowest 45% of atoms held. It has narrow (110) terraces, between close-packed steps. In rev-vdW-DF2's tests of this slab with Cl, CO and an adatom, a finer k-mesh than the energies' moved an energy of adsorption by up to 0.02 eV (0.9%), a wider cell (where the site was the same) by 0.010 eV (0.5%), and more held layers by 0.007 eV (0.4%), where the percentages are of those energies' mean size.", "method": "Plane-wave PAW DFT. rev-vdW-DF2 made the structures and vibrations, from starts that learned potentials proposed, and r²SCAN+rVV10, optB88-vdW and RPBE are single points on those structures. optB88-vdW is close kin to rev-vdW-DF2, so their agreement shows little, and RPBE has no dispersion, so it binds large fragments too weakly. A star marks what is adsorbed. Each fragment is alone in its cell on a clean face, where a film that grows is crowded and rough. Energies are electronic, with no zero-point energy unless they say so. The slab is Mo66, with its lowest 30 atoms held, in a cell of 1.11 nm² by 25 Å, with a dipole correction. Its k-mesh is 2×2 shifted for structures and 3×3 for energies, which are extrapolated from a Gaussian smearing of 0.2 eV. Each energy had a search for lower electronic states. rev-vdW-DF2's also tested for a magnet, and the other methods have spin only where it found one. Free molecules and solids were relaxed in rev-vdW-DF2 too, in cells and meshes of their own, and each method has one cutoff for them and the slab. Atoms count as bonded within 1.22 times the sum of their covalent radii plus 0.1 Å, and hollows of different stacking aren't told apart. Wavenumbers are with the slab held still, so by the reduced mass the stretch of a bond to one of its atoms is too low, by up to about half where that atom is much the lighter.", "search": "The learned potential PET-MAD relaxed 112 starts, which were made by docking it at random sites. It then tried 96 changes to the lowest. Another learned potential relaxed 144 more starts. DFT relaxed 3 of the proposed structures.", "known_errors": ["Against 9 binding energies of H, O and small molecules on Ru, Rh and Ir, derived from measurements, the mean absolute error was 0.33 eV (29% of the mean size) in rev-vdW-DF2, 0.49 (43%) in r²SCAN+rVV10, 0.33 (29%) in optB88-vdW and 0.29 (25%) in RPBE. In rev-vdW-DF2, all of them were too strong. RPBE's error is mostly that of NH₃ and two alkanes, which it binds too weakly or not at all. In rev-vdW-DF2, 7 differences between them of over 0.2 eV (0.61 on average) were 25% off, and 100% had the right sign. So rev-vdW-DF2 missed our pass mark (0.2 eV and 25%, with differences under 50% off and 85% right in sign). Trends between faces are barely tested. No measured case had a halogen, a precursor or a large ligand, or was on Mo or a compound.", "A random 75 early fragments were searched again, about three times as hard and from another seed. In rev-vdW-DF2 that found a state over 0.1 eV lower (3% of a mean formation energy) in 6 of them, by at most 0.8 eV. The larger ones among them had had about 50 to 65 starts on PET-MAD, where later ones have 112."], "first_starts_that_became_something_else_on_PET-MAD": {"cyclo[C(C(C)(O))C(O)CH2]*": 2, "CH2C(O)CCC* + O*": 2, "cyclo[C(O)CC(O)CCH2]*": 2, "cyclo[C(CC)C(O)CH2]* + O*": 1, "others": 4}, "formation_energy_eV": {"reaction": "5 CH4(g) + 2 H2O(g) → CH2C(O)CC(C)O* + 11 H2(g)", "rev-vdW-DF2": 3.33, "r²SCAN+rVV10": 3.84, "optB88-vdW": 3.48, "RPBE": 6.07, "range": "2.74 eV, 66% of their mean size (0.51 eV without RPBE)", "signs": "agree"}, "in_rev-vdW-DF2": {"bonded": "C to 4 Mo; C to 3 Mo; O to 2 Mo (×2); C to 2 Mo (×2); C to 1 Mo; H to 1 Mo", "bonds_to_the_slab_Å": {"C1–Mo(s)": [2.11, 2.16, 2.21, 2.38], "C2–Mo(s)": [2.32, 2.58, 2.61], "O3–Mo(s)": [2.14, 2.14], "C4–Mo(s)": [2.19, 2.38], "C5–Mo(s)": [2.39], "C6–Mo(s)": [2.29, 2.48], "H7–Mo(s)": [2.07], "O9–Mo(s)": [2.15, 2.17]}, "own_bonds_Å": {"C1–C2": 1.44, "C2–O3": 1.4, "C2–C4": 1.45, "C4–C5": 1.47, "C5–C6": 1.43, "C6–H7": 1.15, "C6–H8": 1.1, "C5–O9": 1.39}, "bader_charge_e": -2.97, "bader_charges_e": {"C1": -0.87, "C2": 0.34, "O3": -1.04, "C4": -0.42, "C5": 0.36, "C6": -0.32, "H7": 0.01, "H8": 0.04, "O9": -1.08}, "work_function_eV": {"clean": 4.45, "with_it": 4.59}, "d_band_centre_of_the_bonded_atoms_when_clean_eV": -0.2, "largest_move_of_a_slab_atom_Å": 0.2, "wavenumbers_cm-1": "212 224 274 305 335 359 375 404 416 444 468 521 577 584 675 713 814 866 946 1034 1109 1145 1230 1261 1352 2456 3010", "poses_and_their_eV_above_it_on_the_structures_mesh": [["C to 4 Mo; C to 3 Mo; O to 2 Mo (×2); C to 2 Mo (×2); C to 1 Mo; H to 1 Mo", 0.0], ["C to 4 Mo; C to 3 Mo; O to 2 Mo (×2); C to 2 Mo; C to 1 Mo", 0.12], ["C to 4 Mo; C to 3 Mo; O to 2 Mo (×2); C to 2 Mo (×2); C to 1 Mo", 0.14]], "structure_Å": "C1 0.00 0.00 0.14; C2 -1.15 0.48 0.86; O3 -1.94 -0.49 1.50; C4 -1.61 1.83 0.62; C5 -2.97 2.25 0.99; C6 -3.31 3.64 0.90; H7 -2.46 4.31 1.25; H8 -4.27 3.92 1.36; O9 -3.93 1.39 1.50; Mo(s) -1.38 0.68 -1.44; Mo(s) 0.65 -1.28 -1.47; Mo(s) 1.54 1.19 -0.68; Mo(s) -1.34 -1.96 0.06; Mo(s) -3.55 -0.23 0.11; Mo(s) -0.43 3.15 -0.67; Mo(s) -3.39 2.58 -1.34; Mo(s) -2.43 5.04 -0.69; Mo(s) -5.55 1.66 0.10"}, "run_times": ["a search for a fragment's poses with the learned potential PET-MAD (75 atoms): 1,038 s on 16 vCPUs (Intel Xeon).", "relaxations with a learned potential, and not DFT (75 atoms): 18 s on one shared H100.", "rev-vdW-DF2 relaxation of a slab, 4 runs (66 to 75 atoms): 29 to 156 s each on 16 vCPUs (AMD EPYC, Intel Xeon).", "rev-vdW-DF2 single point on a slab, with a search for lower electronic states, 3 runs (66 to 75 atoms): 16 to 343 s each on 16 vCPUs (AMD EPYC).", "r²SCAN+rVV10 single point on a slab, with a search for lower electronic states, 2 runs (66 to 75 atoms): 117 to 297 s each on 16 vCPUs (AMD EPYC).", "optB88-vdW single point on a slab, with a search for lower electronic states, 2 runs (66 to 75 atoms): 36 to 60 s each on 16 vCPUs (AMD EPYC).", "RPBE single point on a slab, with a search for lower electronic states, 2 runs (66 to 75 atoms): 34 to 109 s each on 16 vCPUs (AMD EPYC).", "rev-vdW-DF2 force constants of an adsorbate by finite differences in the DFT code, 2 runs (75 atoms): 664 to 951 s each on 16 vCPUs (AMD EPYC, Intel Xeon)."]}